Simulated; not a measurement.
{"formula": "ZnS", "space_group": "F-43m", "property": "point defect", "of": {"defect": "In on Zn's site"}, "method": {"name": "HSE06 supercell at one k-point, with the atoms relaxed from where r²SCAN left them after a search in PBEsol, and corrected for its size, with r²SCAN's changes of energy in a larger supercell of 128 atoms", "program": "VASP 6.6.1, with our DFT code for the band gap and the permittivities, and pydefect 0.10.1 for the correction", "known_error": "Twenty donors' levels were 0.13 eV from measured ones on average, but the eight deeper than 0.1 eV were 0.3 off and the worst 1.2; those tests had no larger supercell and no relaxation in the hybrid."}, "notes": ["Charges from +1 to −1 were calculated, in a supercell of 54 atoms whose images lie 11.4 Å apart. There, at one mean-value k-point, away from Γ, VASP relaxed ten defect structures with PBEsol, and then, with r²SCAN, the best at each charge that the defect held. A relaxation stops, often at its first step in the second functional, once it is predicted to gain under 4 meV more in the first or 8 meV in the second, and that gain is counted. One that runs out of steps may have up to 50 meV left. The size correction (after Kumagai and Oba) uses a static permittivity of 8.5.", "Only the nearest neighbours are listed, so longer bonds may be left out.", "The remaining notes are on the crystal's structure and ground state.", "The gap in r²SCAN is typically 20 to 30% too narrow, by our tests."], "caution": "Some of these results are doubtful; see the notes after them.", "values": {"host_band_gap_eV": 3.37, "stable_charges": null, "transition_levels": [{"charges": "+1/0", "above_valence_band_eV": null, "below_conduction_band_eV": null}, {"charges": "0/-1", "above_valence_band_eV": null, "below_conduction_band_eV": null}]}, "structure": {"cell": {"a": 5.39}, "sites": [["Zn", "4a", 0, 0, 0], ["S", "4c", 0.25, 0.25, 0.25]], "relaxed_in": "r²SCAN", "starting_structure": "a measured one from the Crystallography Open Database"}, "ground_state": {"method": "r²SCAN", "program": "our DFT code", "energy_above_hull_meV_per_atom": 0, "magnetic_order": "none"}, "notes_on_the_results": {"notes": ["VASP then relaxed the perfect cell and four of the defect's structures in HSE06, on the same lattice. The perfect cell's atoms hardly moved. The valence-band top is the perfect cell's highest level, moved by r²SCAN's step from its k-point to the true top, and the gap of 3.4 eV is HSE06's by our DFT code.", "With r²SCAN, VASP also relaxed the states that are stable or nearly so in a larger supercell, of 128 atoms whose images lie 15.2 Å apart, and corrected them likewise. That changed their energies by −0.01 eV at +1, −0.11 eV at 0 and −0.15 eV at −1. HSE06 wasn't run in that cell, and its energies at those charges are given the same changes.", "As the Fermi level rises through the gap, the defect's charge seems to go from +1 to 0, then −1. (+1/0) isn't settled: at a charge of 0, the study in r²SCAN, with self-interaction taken out, traps its electron, and the hybrid binds it less than that study does, and by under 0.6 eV if at all, starting from a structure from that study. Whatever that state's energy, the charges +1 and −1 cross 3.26 eV above the valence-band top and 0.11 eV below the conduction-band bottom, so the donor level is at least that deep. (0/−1) isn't settled: at a charge of 0, the study in r²SCAN, with self-interaction taken out, traps its electron, and the hybrid binds it less than that study does, and by under 0.6 eV if at all, starting from a structure from that study. The charge of −1 may not be stable at all, since the state at a charge of 0 may lie lower.", "Counting from the valence-band top, the study from r²SCAN's energies, in the same gap, has (+1/0) at 2.80 eV. That study's energy at a charge of 0 isn't plain r²SCAN's, whose self-interaction tends to spread a carrier. The trapped electron's energy is taken from its orbital, as calculated in the same structure without that carrier. Not all of that study's levels are settled.", "At a charge of +1, it has 4 S at 2.44 Å, where Zn had 4 S at 2.33 Å. At a charge of −1, it has 4 S at 2.61 to 3.08 Å and 3 Zn at 3.05 Å, where Zn had 4 S at 2.33 Å, and lies 1.1 Å off the site.", "The defect's own relaxation in HSE06 gained 0.01 eV at +1 and 0.01 eV at −1. With self-interaction taken out, the study in r²SCAN traps an electron 0.58 eV from the conduction-band bottom, at a charge of 0. Methods can differ by half an eV or more on such a carrier, even on one structure.", "These further numbers aren't settled. A state at a charge of 0 isn't counted, since a carrier is bound less than in r²SCAN with its self-interaction taken out. If it is counted, then by HSE06's own states, at +1, 0 and −1, (+1/0) lies 0.13 eV below the conduction-band bottom, and (0/−1) lies 0.09 eV below the conduction-band bottom.", "No starting structure put a second electron into the first one's distortion, so a state with two may lie lower than any here, which would deepen its level or add one.", "HSE06 often makes so wide a gap too narrow, by a few tenths of an eV or, in the widest, by over 2 eV, so levels may lie further from one edge or both than is given, and one just inside the true gap may be missed."]}, "run_times": {"this_property": ["Our DFT code, r²SCAN single point (2 atoms, 6×6×6 k-mesh): 4 s on 4 vCPUs (AMD EPYC).", "Our DFT code, HSE06 single point (2 atoms, 6×6×6 k-mesh): 4 s on 16 vCPUs (AMD EPYC).", "Our DFT code, r²SCAN single point with band energies (2 atoms, 432 k-points, bands at 4 k-points): 3 s on 4 vCPUs (AMD EPYC).", "Our DFT code, r²SCAN DFPT Γ-point phonons, permittivity and Born charges with their ground state (2 atoms, 7×7×7 k-mesh, 7×7×7 k-mesh for the density and further k-points of its own for the field's response): 7 s on 4 vCPUs (AMD EPYC).", "pydefect, finite-size charge corrections, 19 runs: 2 to 3 s each on 4 vCPUs, summing to 46 s.", "Its runs, timed or not, include those on the perfect crystal, and the semilocal search for the defect's structures."]}}